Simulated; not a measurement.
{"formula": "Rb8Tl11", "space_group": "R-3c", "property": "relaxed structure and formation energy", "method": {"name": "r²SCAN", "program": "our DFT code", "known_error": "On alloys and other crystals with few anions or none in our tests, it missed measured formation enthalpies by 0.05 eV per atom and volumes by 1.5% on average. Its competing phases and elements may have used any of our builds. Put on one zero, their energies agreed within 0.13 meV per atom in nine of ten, but about one magnetic run in fifty ended in another state."}, "notes": ["A learned potential took the relaxation's first steps, and DFT finished it. No distortion of lower symmetry was looked for, except any that an order of spins or orbitals brings, so the crystal may be unstable against one.", "The values with spin–orbit coupling rest on a further run, with no atom moved and the spins started along c. All the others leave it out. In our tests on six compounds, our DFT code and VASP differed by 0.01 eV per atom on average in the coupling's effect on the formation energy.", "The hull is built from a list of measured and predicted phases of these elements, in the same method. Most of those were relaxed by a learned potential and then loosely by DFT, which in a few left the potential's cell as it was.", "Without spin–orbit coupling, which lowers free atoms of Tl, Pb, Bi and Po, the cohesive energy is too high.", "A label such as Rb1 counts that element's sites, in the structure's order.", "The formation energy is relative to bcc Rb and hcp Tl.", "Our list of phases has no other structure of this formula, so none was compared."], "caution": "Some of these results are doubtful; see the notes after them.", "values": {"formation_energy_eV_per_atom": -0.195, "energy_above_hull_meV_per_atom": 0, "cohesive_energy_eV_per_atom": 1.72, "band_gap_eV": 0.0, "states_at_fermi_level_per_eV_per_atom": 0.22, "unenhanced_sommerfeld_coefficient_mJ_per_K2_per_mol_of_atoms": 0.51, "density_g_per_cm3": 5.89, "volume_Å3_per_atom": 43.52, "magnetic_order": "ferromagnetic", "kind_of_order_is_decided_in_this_method": false, "net_moment_μB_per_formula_unit": 0.78, "formation_energy_with_spin_orbit_eV_per_atom": -0.234, "band_gap_with_spin_orbit_eV": 0.0, "dimensions_of_bonding": 3, "is_polar": false, "nearest_neighbours_Å": {"Tl–Tl": 3.09, "Rb–Tl": 3.71}, "neighbours": {"Rb1": "9 Tl (3 at 3.93, 3 at 4.22 and 3 at 4.25 Å) and 6 Rb (3 at 4.59 and 3 at 4.62 Å)", "Rb2": "7 Tl at 3.71 to 4.17 Å and 5 Rb at 4.22 to 4.62 Å", "Tl1": "6 Tl (3 at 3.15 and 3 at 3.46 Å) and 6 Rb (3 at 4.03 and 3 at 4.17 Å) [icosahedron]", "Tl2": "8 Tl at 3.09 to 3.82 Å and 4 Rb (2 at 3.71 and 2 at 4.25 Å) [distorted icosahedron]", "Tl3": "4 Tl at 3.09 to 3.24 Å and 6 Rb at 3.80 to 4.22 Å"}, "lowest_mixture_of_other_formulas": [{"formula": "Rb5Tl9", "space_group": "P-62m", "share_of_atoms": 0.553, "formation_energy_eV_per_atom": -0.17, "structure_is_from": "the Materials Project"}, {"formula": "RbTl", "space_group": "Cmce", "share_of_atoms": 0.447, "formation_energy_eV_per_atom": -0.175, "structure_is_by_analogy": true}], "energy_above_that_mixture_meV_per_atom": -23}, "structure": {"cell": {"a": 10.4, "c": 52.963}, "sites": [["Rb", "12c", 0, 0, 0.0785], ["Rb", "36f", 0.0327, 0.3011, 0.1446], ["Tl", "12c", 0, 0, 0.1997], ["Tl", "18e", 0.788, 0, 0.25], ["Tl", "36f", 0.0067, 0.2893, 0.2194]], "relaxed_in": "r²SCAN", "before_relaxation": {"source": "a calculated one from the Materials Project", "space_group": "R-3c", "cell": {"a": 10.595, "c": 53.749}, "sites": [["Rb", "12c", 0, 0, 0.0788], ["Rb", "36f", 0.0306, 0.2968, 0.1447], ["Tl", "12c", 0, 0, 0.1993], ["Tl", "18e", 0.7883, 0, 0.25], ["Tl", "36f", 0.0085, 0.2932, 0.2194]]}}, "notes_on_the_results": {"notes": ["The states at the Fermi level are averaged over about 0.1 eV. Its bands overlap so little that this average may be what gives it most of them, so they and the Sommerfeld coefficient are only rough.", "The relaxed crystal is itself among the listed phases, one from the Materials Project, and the Materials Project or the COD lists a sample in its space group.", "The magnetic order is undecided, since the lowest states are too close to rank with confidence. DFT often gives a metal weak moments that the real one lacks, so this one's may not be real.", "It has no gap, as the valence and conduction bands overlap, by at least 0.18 eV.", "With spin–orbit coupling it has no gap, as the valence and conduction bands, of both spins together, overlap by at least 0.04 eV. Without it there is none, as they overlap by at least 0.06 eV. The two overlaps come from different k-points, so a change in them needn't all be the coupling's. Its states at the Fermi level have no value with spin–orbit coupling, since the ground state and the further runs with it and without it don't all have the same net moment, which may or may not be the coupling's doing.", "The moments vanish in a run with spin–orbit coupling, so the magnetic order that is given may exist only without it."]}, "run_times": {"relaxation_and_ground_state": ["The learned potential PET-MAD, first guess at the structure, which DFT may not use (38 atoms): 12 s on 4 vCPUs (AMD EPYC).", "Our DFT code, r²SCAN single point, 12 runs: from 9 s (38 atoms, 25 k-points, light settings) to 99 s (38 atoms, 25 k-points, spin-polarised, light settings) on 16 vCPUs, summing to 8.3 min.", "Our DFT code, r²SCAN relaxation, 5 runs (38 atoms): from 22 s (64 k-points, 4 steps) to 2.1 min (32 k-points, spin-polarised, 7 steps) on 16 vCPUs, summing to 4.5 min.", "Our DFT code, r²SCAN single point with band energies, 4 runs (38 atoms, 64 k-points, spin-polarised): from 92 s (bands at 35 k-points) to 4.0 min (bands at 39 k-points) on 16 vCPUs, summing to 10 min.", "Our DFT code, r²SCAN single point with density of states (38 atoms, 16 k-points, 128-point k-mesh for the density of states, spin-polarised): 2.0 min on 16 vCPUs (Intel Xeon).", "Our DFT code, r²SCAN+SOC single point with density of states (38 atoms, 16 k-points, 128-point k-mesh for the density of states): 40 min on 16 vCPUs (Intel Xeon).", "Our DFT code, r²SCAN+SOC single point with band energies (38 atoms, 16 k-points, bands at 10 k-points): 2.3 min on 16 vCPUs (Intel Xeon).", "Together these used 18 vCPU-hours."]}}